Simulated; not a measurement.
{"formula": "K2CeO3", "space_group": "C2/m", "property": "electric field gradients and quadrupole couplings", "method": {"name": "r²SCAN", "program": "dft", "known_error": "In our tests on 74 crystals, 83 quadrupole couplings of various elements lay typically 10% from the measured ones, and within 25% four times in five, though small ones can be far off."}, "notes": ["The gradients are for atoms at rest. Vzz is the tensor's principal value of largest size. A coupling is the size of eQVzz/h, for the isotope's tabulated quadrupole moment Q (Stone, IAEA, INDC(NDS)-0833, 2021). A site's number counts its element's sites in the structure's order.", "Spin–orbit coupling is left out, which can move the gradients at and beside Ce. In our tests it moved some heavy elements' by next to nothing, and Bi's in Bi₂Se₃ by over half.", "The remaining notes are on the crystal's structure and ground state.", "The gap in r²SCAN is typically 20 to 30% too narrow, by our tests."], "caution": "Some of these results are doubtful; see the notes after them.", "values": {"sites": {"K1": {"Vzz_1e21_V_per_m2": -5.27, "asymmetry": 0.38, "Vzz_axis": "at 15° to its shortest bond (to O)", "isotope": "39K", "quadrupole_coupling_size_MHz": 7.68, "highest_NQR_line_MHz": 3.93}, "K2": {"Vzz_1e21_V_per_m2": 3.45, "asymmetry": 0.08, "Vzz_axis": "at 63° to its shortest bond (to O)", "isotope": "39K", "quadrupole_coupling_size_MHz": 5.03, "highest_NQR_line_MHz": 2.52}, "K3": {"Vzz_1e21_V_per_m2": -3.88, "asymmetry": 0.34, "Vzz_axis": "at 38° to its shortest bond (to O)", "isotope": "39K", "quadrupole_coupling_size_MHz": 5.66, "highest_NQR_line_MHz": 2.88}, "Ce": {"Vzz_1e21_V_per_m2": 10.7, "asymmetry": 0.12}, "O1": {"Vzz_1e21_V_per_m2": -0.46, "asymmetry": 0.99, "isotope": "17O", "quadrupole_coupling_size_MHz": 0.287, "highest_NQR_line_MHz": 0.076}, "O2": {"Vzz_1e21_V_per_m2": 0.52, "asymmetry": 0.58, "isotope": "17O", "quadrupole_coupling_size_MHz": 0.325, "highest_NQR_line_MHz": 0.092}}}, "structure": {"cell": {"a": 6.267, "b": 10.814, "c": 6.565, "beta": 109}, "sites": [["K", "2a", 0, 0, 0], ["K", "2d", 0, 0.5, 0.5], ["K", "4g", 0, 0.344, 0], ["Ce", "4h", 0, 0.1673, 0.5], ["O", "4i", 0.1818, 0, 0.6942], ["O", "8j", 0.2397, 0.1931, 0.3047]], "relaxed_in": "r²SCAN", "starting_structure": "a calculated one, made by putting other elements into a structure from the Materials Project or the Crystallography Open Database and relaxing it with the learned potential PET-OMat"}, "ground_state": {"method": "r²SCAN", "program": "dft", "energy_above_hull_meV_per_atom": 0, "magnetic_order": "none"}, "notes_on_the_results": {"notes": ["Where the asymmetry is near 1, Vzz's sign and axis say little."]}, "run_times": {"this_property": ["r²SCAN single point with electric field gradients (12 atoms, 192 k-points): 58 s on 4 vCPUs (Intel Xeon)."]}}